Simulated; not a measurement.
{"material": "amorphous B₄₂Si₃₀N₂₁H₇ at 2.657 g/cm³", "nominal_atomic_percent": {"B": 42.0, "H": 7.0, "N": 21.0, "Si": 30.0}, "how_its_cells_were_made": "Learned potentials (NEPs) cooled 6 melts of about 105 atoms (starting temperature 3200 to 3400 K) at 6.9 to 29 K/ps, at the stated density. Of several coolings of each, the amorphous one of lowest energy was annealed by the learned potential PET-MAD. The amorphous ones were 6 from NEP89. VASP, in r²SCAN+rVV10 without spin, then relaxed each glass's atoms at 0 K. Springs hindered gas molecules from forming while it was hot. The density is an input. So fast a quench leaves far more dangling bonds than a real film has, and the composition may really crystallise or unmix.", "cell": "Number 4 of 6. One cell's values scatter about the glass's.", "atoms_in_the_cell": {"B": 43, "H": 7, "N": 22, "Si": 31}, "structure": {"method": "A learned potential's quench, last relaxed in r²SCAN+rVV10 by our DFT code.", "cubic_cell_side_angstrom": 10.104, "positions_angstrom": {"B": [[7.38, 6.16, 7.74], [2.4, 9.68, 8.61], [7.44, 7.67, 8.5], [0.74, 0.24, 0.94], [8.76, 5.05, 2.69], [3.83, 9.86, 9.64], [7.17, 5.12, 3.34], [6.61, 0.05, 7.58], [1.17, 0.57, 9.41], [7.97, 8.57, 9.93], [9.12, 2.08, 3.88], [6.87, 4.46, 5.06], [5.4, 9.95, 8.98], [6.69, 1.68, 1.38], [7.74, 4.05, 10.01], [7.37, 2.21, 10.06], [7.07, 8.27, 3.68], [3.01, 8.2, 1.06], [3.69, 3.77, 4.23], [5.96, 8.53, 7.96], [1.78, 1.69, 0.48], [8.98, 2.95, 0.33], [3.35, 9.81, 1.97], [1.86, 3.3, 1.05], [6.0, 5.12, 8.03], [4.82, 5.73, 9.18], [1.72, 9.16, 1.91], [5.51, 4.57, 0.25], [6.45, 6.97, 2.64], [2.01, 0.77, 2.0], [2.79, 1.14, 9.31], [1.27, 8.95, 0.0], [3.57, 9.64, 4.51], [0.08, 5.01, 5.82], [8.86, 4.65, 1.02], [6.45, 5.7, 6.32], [6.37, 3.62, 9.21], [7.65, 4.56, 8.36], [4.75, 7.16, 3.05], [2.85, 8.3, 9.49], [4.66, 2.46, 6.99], [3.72, 4.4, 9.79], [3.41, 1.05, 0.84]], "H": [[1.17, 5.04, 8.07], [6.89, 6.29, 3.76], [9.7, 0.32, 1.26], [1.18, 6.15, 1.08], [4.22, 1.89, 1.12], [9.33, 7.59, 4.68], [9.33, 7.08, 1.98]], "N": [[6.78, 8.34, 5.09], [4.9, 7.88, 7.24], [1.21, 3.42, 2.36], [4.15, 4.33, 2.96], [0.61, 4.71, 8.86], [3.09, 2.49, 4.42], [6.23, 1.21, 4.67], [0.21, 7.38, 4.49], [6.3, 0.35, 1.69], [2.03, 5.81, 3.63], [9.8, 2.35, 7.35], [8.09, 9.03, 3.09], [4.2, 9.89, 5.76], [4.18, 9.89, 3.21], [3.78, 4.62, 5.42], [0.37, 2.19, 4.6], [2.19, 9.34, 4.86], [2.73, 4.42, 0.74], [4.36, 7.12, 4.42], [3.79, 6.97, 1.8], [2.5, 6.77, 6.55], [6.25, 2.51, 2.59]], "Si": [[9.54, 3.48, 8.64], [8.11, 7.91, 1.75], [0.92, 8.92, 3.78], [2.96, 5.35, 2.23], [0.75, 6.82, 6.27], [0.13, 5.74, 0.08], [5.21, 4.15, 6.25], [6.18, 9.18, 0.48], [3.56, 7.09, 8.05], [7.83, 9.34, 6.07], [5.44, 0.87, 6.14], [5.53, 0.85, 3.14], [8.35, 4.9, 6.44], [9.97, 0.72, 7.99], [7.96, 0.41, 9.1], [2.77, 2.21, 6.18], [0.27, 5.62, 3.91], [2.57, 9.98, 6.51], [1.69, 2.11, 3.45], [9.69, 8.56, 7.27], [5.34, 6.9, 0.78], [7.21, 2.64, 4.24], [9.03, 0.06, 4.03], [3.08, 6.12, 5.02], [9.6, 3.11, 2.16], [5.73, 4.21, 2.26], [3.55, 2.82, 8.56], [9.78, 7.9, 9.5], [5.89, 1.73, 8.52], [0.61, 3.12, 6.06], [5.54, 7.32, 5.71]]}}, "density": {"method": "It's an input.", "g_per_cm3": 2.66}, "pressure": {"method": "The static pressure at that density, in r²SCAN+rVV10 by our DFT code.", "known_error": "It was within 1.5 GPa of VASP's in 19 films. It depends on the quench, and isn't a prediction of a deposited film's stress.", "gpa": 2.2}, "thermal_conductivity": {"method": "Calculated by the harmonic theory of Allen and Feldman, in r²SCAN+rVV10 without spin, by our plane-wave PAW DFT code. That relaxed the cell's atoms again at its volume, to 0.003 eV/Å, and found its force constants by perturbation theory, at 500 eV and the k-point (¼, ¼, ¼). They were interpolated to 4×4×4 wavevectors. The long-ranged forces of the Born charges are left out in this cell, where the filled and empty levels at that k-point, which may be a defect's, lie within 0.5 eV, and the levels there are smeared by 0.05 eV. A mode's diffusivity sums its couplings to the others by the heat flux, and we gave that sum's delta function a Gaussian's standard deviation of 1.8 meV, which is four spacings of the lower half of the modes. The modes have Bose–Einstein statistics, and the structure is frozen at every temperature. Anharmonicity, the long free paths of sound waves, any electrons' heat and a film's interfaces are left out.", "known_error": "It failed its check, and can read far too low. For 17 films of silicon nitride, silicon and carbon at room temperature, it gave a median 0.7 of the measured value, and 0.4 to 1.0 for eight in ten. It told them apart no better than one constant does. Hydrogenated silicon came out at a third of the measured value, and a bulk diamond-like carbon at under a tenth. Three carbon films read 0.8 to 1.5 at room temperature, and 0.4 to 0.9 at 100 K.", "cautions": ["Some of these results are doubtful; see the notes after them."], "at_300_k_w_per_m_k": 1.06, "along_x_y_and_z_at_300_k_w_per_m_k": [0.913, 1.05, 1.23], "by_temperature_w_per_m_k": {"100 K": 0.446, "150 K": 0.687, "200 K": 0.86, "250 K": 0.979, "300 K": 1.06, "400 K": 1.17, "500 K": 1.23, "600 K": 1.26}, "notes_on_the_results": {"cautions": ["In this cell, halving or doubling the Gaussian changes the value at 100 K by 17%."]}}, "run_times": ["r²SCAN+rVV10 relaxation, perturbation theory and Allen–Feldman sums in our DFT code (103 atoms): 370 s on 16 vCPUs (AMD EPYC)."]}